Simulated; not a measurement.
{"formula": "Ba3Ga2GeSi", "space_group": "Imm2", "property": "plasma frequency and Fermi velocity", "method": {"name": "r²SCAN", "program": "The DFT code and BoltzTraP2 26.3.1", "known_error": "In our tests on 28 metals, its plasma frequencies missed the measured ones by 13% in the median and were mostly too high, most of all in the magnets Fe and FeSn, at 1.7 and 2.6 times the measured."}, "notes": ["BoltzTraP2 interpolated the bands from 484 irreducible k-points. The sums over the Fermi surface are at 300 K, without spin–orbit coupling. The plasma frequency is Drude's, unscreened. All electrons are taken to have one mean free path λ, which isn't calculated. Correlations that make electrons heavier are left out."], "structure": {"cell": {"a": 4.298, "b": 5.09, "c": 19.783}, "sites": [["Ba", "2a", 0, 0, 0], ["Ba", "2a", 0, 0, 0.3652], ["Ba", "2b", 0, 0.5, 0.682], ["Ga", "2b", 0, 0.5, 0.1189], ["Ga", "2b", 0, 0.5, 0.2441], ["Ge", "2a", 0, 0, 0.8159], ["Si", "2a", 0, 0, 0.5505]], "relaxed_in": "r²SCAN", "starting_structure": "a calculated one from the Open Quantum Materials Database"}, "values": {"plasma_frequency_eV": 2.17, "rms_fermi_velocity_1e5_m_per_s": 4.07, "resistivity_times_mean_free_path_1e-16_ohm_m2": 43.7, "lowest_plasma_frequency_eV": 0.73, "highest_plasma_frequency_eV": 3.03, "resistivity_times_mean_free_path_along_best_axis_1e-16_ohm_m2": 23.7, "resistivity_times_mean_free_path_along_worst_axis_1e-16_ohm_m2": 341}, "ground_state": {"method": "r²SCAN", "program": "dft", "energy_above_hull_meV_per_atom": 0, "magnetic_order": "none"}, "notes_on_the_results": {"notes": ["The plasma frequency is 3.03 eV along a, 2.10 along b and 0.73 along c, with a root mean square of 2.17. On their own k-mesh, these sums have 0.34 states per eV and atom at the Fermi level.", "The resistivity times λ is 23.7 × 10⁻¹⁶ Ω m² along a, 42.5 along b and 341 along c, with a harmonic mean of 43.7."]}, "run_times": {"this_property": ["r²SCAN single point with band energies (7 atoms, 200 k-points, bands at 73 k-points): 26 s on 4 vCPUs (AMD EPYC).", "r²SCAN single point with band energies, 4 runs (7 atoms, 200 k-points): from 14 s (bands at 192 k-points) to 48 s (bands at 320 k-points) on 16 vCPUs, summing to 99 s.", "BoltzTraP2, band interpolation and Boltzmann transport, 3 runs (7 atoms, 3 bands): from 3 s (73 irreducible k-points) to 4 s (484 irreducible k-points) on 4 vCPUs (AMD EPYC), summing to 10 s.", "Together these used 29 vCPU-minutes."]}}